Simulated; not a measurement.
{"material": "amorphous Hf₀.₈Sc₀.₂O₁.₉ on InGaSb₂", "family": "amorphous insulators on silicon, germanium and other cubic channels", "design": {"channel": "InGaSb2", "host": "Hf", "guest": "Sc", "share": 0.2, "nitrogen": 0}, "what": "one periodic stack of amorphous Hf₀.₈Sc₀.₂O₁.₉ and InGaSb₂(001), with two interfaces", "formula": "Ga24Hf48In24Sc12O126Sb40", "method": "A stack is periodic, with two abrupt interfaces on InGaSb₂(001), and has no native oxide, interlayer, hydrogen or fixed charge. Both of the channel's faces end in Ga and In. The insulator has just enough extra anions to take the electrons of the faces' cut bonds. The channel is an unstrained, ordered cell of eight atoms, and not a random alloy. The insulator was melted and quenched between the faces by the learned potential PET-MAD, with every mass set to 25 u, under restraints that keep the channel whole, its back bonds free of anions, the anions apart and the film unpolarised. Then r²SCAN relaxed it for up to about eight steps at one k-point, with the channel's inner planes held, and lined up the two sides by the potentials at their atoms. The insulator's edges are medians over 6 cells of the glass alone, which PET-MAD quenched and r²SCAN relaxed. They are from PBE0 with 1/ε∞ of exact exchange, in one snapshot of PET-MAD's zero-point and 300 K vibrations. The channel's edges are HSE06's at r²SCAN's lattice, with the valence edge raised as spin–orbit coupling raises r²SCAN's. The code is our DFT code, but for the channel's lattice and spin–orbit shift and the glass's ε∞, which are VASP's.", "check_against_measurements": {"summary": "This method failed its check, against internal photoemission from one group on 12 channels and photoemission from seven groups on silicon. Between channels, a change in the insulator's conduction edge over the channel's valence edge was 0.68 eV off (root mean square), where 0.5 was allowed and predicting no change gives 0.70. A change of insulator was 0.69 eV off for electrons, against 0.64, and 0.87 for holes, against 0.92. Without silica, both were about twice as far off as predicting no change. Against internal photoemission, the conduction edges of insulators other than silica lay 0.5 eV too low on silicon, on average, and 0.5 eV too high on germanium. Barriers for holes were 0.7 eV too high on average, and Al₂O₃'s and HfO₂'s on silicon 0.9 to 2.3 eV too high. Nine of the alloy channels weren't compared, SiGe among them. The channel's gap, which the barrier for electrons subtracts, is unchecked, as are the density, the permittivity and the bonds.", "properties": {}}, "caveats": ["The potential feels no long-range field, and it sets where the ions near the interface end up, and so the interface's dipole. Melting eight pairs again in r²SCAN moved their mean barriers by up to 0.7 eV, and the standard errors leave that out.", "A stack has a gap if r²SCAN gives it over 0.3 eV at its one k-point. The others are averaged in, and the mean is unsound if they are the majority.", "By our own rule, a cell is partly crystallised if its cations' strongest Bragg peak is over half a perfect crystal's. Glassy ones have 0.15 to 0.4 of it, and some lie between.", "The hybrid's gaps of these glasses can miss those of real films by about 2 eV either way. Silica's is 9.9 eV against a measured 8.9 (Afanas'ev and Stesmans, 2000)."], "caution": "Some of these results are doubtful; see the notes after them.", "this_stack": {"electron_barrier_ev": 2.885, "hole_barrier_ev": 3.223, "r2scan_gap_at_one_k_point_ev": 0.996}, "mean_of_all_stacks": {"electron_barrier_ev": 2.948, "hole_barrier_ev": 3.164, "percent_with_a_gap": 100.0}, "partly_crystallised": false, "strongest_bragg_peak_of_the_cations": 0.266, "mean_atom_of_the_channel_faces": {"bonds_to_insulator_anions": 2.0, "bonds_to_insulator_cations": 0.062, "bonds_along_the_face": 0.0, "share_with_under_four_bonds": 0.062}, "largest_force_left_ev_angstrom": 0.35, "quench_ps": 13.8, "structure_from_learned_potential": {"lattice_angstrom": [[12.697, 0.0, 0.0], [0.0, 12.697, 0.0], [0.0, 0.0, 33.537]], "sites_fractional": [["Ga", 0.0673, 0.0525, 0.4719], ["In", 0.2743, 0.2606, 0.4523], ["Ga", 0.0118, 0.4792, 0.4632], ["In", 0.1938, 0.7029, 0.4793], ["Ga", 0.5614, 0.0439, 0.4722], ["In", 0.7697, 0.2506, 0.4734], ["Ga", 0.4932, 0.4798, 0.4599], ["In", 0.7533, 0.7656, 0.4869], ["Sb", 0.1277, 0.3794, 0.4118], ["Sb", 0.4142, 0.119, 0.4223], ["Sb", 0.1229, 0.8746, 0.4301], ["Sb", 0.3817, 0.6393, 0.4313], ["Sb", 0.6352, 0.3693, 0.422], ["Sb", 0.907, 0.1295, 0.4265], ["Sb", 0.6244, 0.8735, 0.43], ["Sb", 0.8876, 0.6363, 0.4327], ["Ga", 0.0011, 0.251, 0.375], ["In", 0.2567, 0.9977, 0.3802], ["Ga", 0.0, 0.7554, 0.3807], ["In", 0.2665, 0.5186, 0.3764], ["Ga", 0.5097, 0.2552, 0.3758], ["In", 0.7586, 0.0031, 0.3816], ["Ga", 0.5015, 0.7548, 0.3803], ["In", 0.7615, 0.5131, 0.3799], ["Sb", 0.1164, 0.125, 0.3313], ["Sb", 0.3836, 0.375, 0.3313], ["Sb", 0.1164, 0.625, 0.3313], ["Sb", 0.3836, 0.875, 0.3313], ["Sb", 0.6164, 0.125, 0.3313], ["Sb", 0.8836, 0.375, 0.3313], ["Sb", 0.6164, 0.625, 0.3313], ["Sb", 0.8836, 0.875, 0.3313], ["Ga", 0.0, 0.0, 0.284], ["In", 0.25, 0.25, 0.284], ["Ga", 0.0, 0.5, 0.284], ["In", 0.25, 0.75, 0.284], ["Ga", 0.5, 0.0, 0.284], ["In", 0.75, 0.25, 0.284], ["Ga", 0.5, 0.5, 0.284], ["In", 0.75, 0.75, 0.284], ["Sb", 0.1164, 0.375, 0.2366], ["Sb", 0.3836, 0.125, 0.2366], ["Sb", 0.1164, 0.875, 0.2366], ["Sb", 0.3836, 0.625, 0.2366], ["Sb", 0.6164, 0.375, 0.2366], ["Sb", 0.8836, 0.125, 0.2366], ["Sb", 0.6164, 0.875, 0.2366], ["Sb", 0.8836, 0.625, 0.2366], ["Ga", 0.0, 0.25, 0.1893], ["In", 0.25, 0.0, 0.1893], ["Ga", 0.0, 0.75, 0.1893], ["In", 0.25, 0.5, 0.1893], ["Ga", 0.5, 0.25, 0.1893], ["In", 0.75, 0.0, 0.1893], ["Ga", 0.5, 0.75, 0.1893], ["In", 0.75, 0.5, 0.1893], ["Sb", 0.1164, 0.125, 0.142], ["Sb", 0.3836, 0.375, 0.142], ["Sb", 0.1164, 0.625, 0.142], ["Sb", 0.3836, 0.875, 0.142], ["Sb", 0.6164, 0.125, 0.142], ["Sb", 0.8836, 0.375, 0.142], ["Sb", 0.6164, 0.625, 0.142], ["Sb", 0.8836, 0.875, 0.142], ["Ga", 0.9936, 0.0022, 0.0929], ["In", 0.2363, 0.2632, 0.0923], ["Ga", 0.9963, 0.4966, 0.0886], ["In", 0.2454, 0.7549, 0.0959], ["Ga", 0.5052, 0.9911, 0.0982], ["In", 0.7561, 0.2442, 0.0927], ["Ga", 0.5022, 0.4938, 0.0953], ["In", 0.7602, 0.742, 0.0913], ["Sb", 0.0973, 0.367, 0.0363], ["Sb", 0.3912, 0.1273, 0.0568], ["Sb", 0.0991, 0.8622, 0.0476], ["Sb", 0.3754, 0.6177, 0.0539], ["Sb", 0.6184, 0.3679, 0.0466], ["Sb", 0.8705, 0.1119, 0.0388], ["Sb", 0.6061, 0.8594, 0.0509], ["Sb", 0.8865, 0.622, 0.0337], ["Ga", 0.9556, 0.2472, 0.9841], ["In", 0.2477, 0.0009, 0.0205], ["Ga", 0.0463, 0.7185, 0.9857], ["In", 0.2346, 0.5206, 0.0021], ["Ga", 0.5292, 0.2065, 0.0058], ["In", 0.705, 0.9924, 0.9973], ["Ga", 0.5009, 0.7149, 0.0039], ["In", 0.7087, 0.5162, 0.9925], ["O", 0.9785, 0.4822, 0.5554], ["Hf", 0.3074, 0.2325, 0.6749], ["O", 0.3957, 0.8208, 0.8798], ["Hf", 0.2611, 0.8672, 0.8355], ["O", 0.4991, 0.453, 0.5844], ["O", 0.9544, 0.7867, 0.7185], ["O", 0.9228, 0.7131, 0.5627], ["Hf", 0.4674, 0.0291, 0.799], ["O", 0.3614, 0.9999, 0.8461], ["O", 0.6899, 0.104, 0.4913], ["Hf", 0.0647, 0.0805, 0.789], ["Sc", 0.6619, 0.3376, 0.5659], ["O", 0.571, 0.6073, 0.9779], ["Hf", 0.2837, 0.1403, 0.842], ["Hf", 0.4319, 0.4362, 0.6378], ["O", 0.669, 0.9108, 0.5903], ["O", 0.7043, 0.6022, 0.6882], ["O", 0.4397, 0.9775, 0.9314], ["Hf", 0.4993, 0.1238, 0.9181], ["O", 0.9765, 0.3892, 0.7194], ["O", 0.1094, 0.5625, 0.4932], ["O", 0.5222, 0.7102, 0.7972], ["O", 0.6176, 0.6305, 0.6203], ["Sc", 0.8557, 0.5731, 0.5698], ["O", 0.5431, 0.494, 0.5125], ["O", 0.1309, 0.2354, 0.7963], ["O", 0.1, 0.8178, 0.8309], ["O", 0.4048, 0.0199, 0.6062], ["Hf", 0.6419, 0.7438, 0.6677], ["O", 0.6829, 0.2382, 0.7167], ["O", 0.5379, 0.2721, 0.5416], ["O", 0.7789, 0.3715, 0.8631], ["Hf", 0.768, 0.6476, 0.7528], ["O", 0.7714, 0.8949, 0.5265], ["O", 0.1949, 0.7268, 0.5415], ["O", 0.1528, 0.4636, 0.7471], ["Hf", 0.2542, 0.0081, 0.6274], ["O", 0.4426, 0.2578, 0.709], ["Hf", 0.0063, 0.5327, 0.7637], ["Hf", 0.4483, 0.7875, 0.7532], ["Sc", 0.6491, 0.2646, 0.7754], ["O", 0.3673, 0.5891, 0.6334], ["Hf", 0.7448, 0.8161, 0.8485], ["Hf", 0.628, 0.0284, 0.7224], ["O", 0.1104, 0.2389, 0.6826], ["Sc", 0.5689, 0.2509, 0.6718], ["O", 0.9274, 0.3179, 0.6028], ["O", 0.3426, 0.1625, 0.9], ["Hf", 0.3873, 0.2951, 0.7663], ["O", 0.6547, 0.4383, 0.9396], ["O", 0.1476, 0.1757, 0.8726], ["O", 0.7128, 0.4841, 0.5779], ["O", 0.0592, 0.7644, 0.6311], ["Sc", 0.8322, 0.0391, 0.7918], ["Hf", 0.6925, 0.0287, 0.5475], ["Hf", 0.6889, 0.1069, 0.8634], ["O", 0.1458, 0.8433, 0.7429], ["O", 0.3763, 0.6411, 0.7494], ["O", 0.0334, 0.1974, 0.5554], ["O", 0.5336, 0.1104, 0.8452], ["Hf", 0.1062, 0.3101, 0.7419], ["O", 0.1374, 0.9688, 0.5877], ["O", 0.9252, 0.6607, 0.7868], ["O", 0.1827, 0.9142, 0.6707], ["O", 0.4361, 0.5883, 0.8957], ["O", 0.0185, 0.002, 0.8922], ["O", 0.8069, 0.3993, 0.6747], ["O", 0.2844, 0.4044, 0.6614], ["Hf", 0.3825, 0.7438, 0.6624], ["Hf", 0.451, 0.6909, 0.8515], ["O", 0.1197, 0.65, 0.7712], ["Hf", 0.1922, 0.5394, 0.6566], ["O", 0.5447, 0.9259, 0.7566], ["Hf", 0.9415, 0.5005, 0.6729], ["O", 0.5119, 0.8196, 0.6369], ["O", 0.304, 0.0733, 0.6836], ["O", 0.1745, 0.578, 0.5996], ["O", 0.4411, 0.7892, 0.9605], ["O", 0.7444, 0.1724, 0.8115], ["O", 0.566, 0.4243, 0.6668], ["O", 0.2353, 0.9847, 0.9591], ["O", 0.2279, 0.3722, 0.8941], ["Hf", 0.0307, 0.8505, 0.8886], ["Sc", 0.1815, 0.1218, 0.9333], ["O", 0.8547, 0.56, 0.628], ["Sc", 0.4623, 0.1376, 0.5635], ["O", 0.9915, 0.308, 0.8692], ["Hf", 0.9509, 0.3333, 0.5381], ["Hf", 0.0232, 0.7881, 0.7794], ["Hf", 0.8306, 0.2053, 0.6193], ["O", 0.3394, 0.2422, 0.5414], ["O", 0.3469, 0.9041, 0.7779], ["O", 0.3583, 0.1323, 0.7838], ["O", 0.6219, 0.002, 0.9016], ["O", 0.3214, 0.2977, 0.8262], ["O", 0.9996, 0.1337, 0.6277], ["O", 0.0141, 0.791, 0.9416], ["O", 0.0595, 0.6031, 0.6863], ["Hf", 0.2562, 0.5685, 0.7816], ["O", 0.4307, 0.2741, 0.6327], ["O", 0.9432, 0.1341, 0.824], ["O", 0.3072, 0.7161, 0.8217], ["O", 0.5248, 0.0288, 0.5251], ["O", 0.7441, 0.7451, 0.8002], ["O", 0.3089, 0.7918, 0.6123], ["O", 0.8192, 0.1649, 0.8935], ["Hf", 0.8386, 0.2962, 0.7193], ["O", 0.3573, 0.4519, 0.9673], ["O", 0.7801, 0.0012, 0.7355], ["O", 0.2187, 0.1665, 0.6205], ["Sc", 0.0625, 0.8009, 0.5781], ["O", 0.4246, 0.5419, 0.8221], ["O", 0.6605, 0.919, 0.6759], ["O", 0.7935, 0.7935, 0.6422], ["Hf", 0.1471, 0.4882, 0.548], ["O", 0.0107, 0.0021, 0.5172], ["O", 0.5302, 0.3665, 0.7794], ["Hf", 0.5578, 0.9726, 0.6288], ["O", 0.7408, 0.9691, 0.8323], ["O", 0.0691, 0.4288, 0.6476], ["O", 0.7302, 0.7752, 0.7209], ["O", 0.8889, 0.8082, 0.8673], ["O", 0.9504, 0.9683, 0.6768], ["O", 0.691, 0.2808, 0.6206], ["O", 0.2292, 0.2246, 0.9691], ["O", 0.4542, 0.2331, 0.9598], ["O", 0.4445, 0.3769, 0.9009], ["O", 0.3636, 0.8564, 0.7037], ["Hf", 0.565, 0.8658, 0.9231], ["O", 0.5659, 0.1249, 0.7652], ["O", 0.7915, 0.287, 0.5361], ["O", 0.1681, 0.3538, 0.5823], ["O", 0.1832, 0.0163, 0.8166], ["Sc", 0.1812, 0.2331, 0.5378], ["Hf", 0.9978, 0.0409, 0.5732], ["Hf", 0.8353, 0.8757, 0.6943], ["Hf", 0.8047, 0.8164, 0.5814], ["Hf", 0.4187, 0.3826, 0.5348], ["O", 0.6243, 0.2187, 0.9021], ["Sc", 0.8733, 0.3107, 0.8245], ["O", 0.856, 0.1766, 0.6769], ["O", 0.4558, 0.6771, 0.5549], ["O", 0.2017, 0.8643, 0.893], ["O", 0.8828, 0.5579, 0.7259], ["Hf", 0.3242, 0.8721, 0.9316], ["O", 0.2362, 0.6832, 0.6815], ["O", 0.1676, 0.6498, 0.9762], ["O", 0.9095, 0.3867, 0.4832], ["O", 0.7189, 0.6817, 0.5442], ["O", 0.9655, 0.9502, 0.7832], ["O", 0.0035, 0.4091, 0.8021], ["O", 0.5145, 0.7168, 0.703], ["O", 0.6513, 0.5529, 0.7653], ["Hf", 0.3267, 0.3168, 0.938], ["O", 0.7928, 0.3432, 0.7724], ["Hf", 0.0038, 0.1062, 0.6902], ["O", 0.3568, 0.4488, 0.7578], ["Hf", 0.5845, 0.5947, 0.5613], ["Hf", 0.498, 0.5357, 0.7706], ["O", 0.209, 0.4827, 0.8289], ["O", 0.5603, 0.0897, 0.6725], ["O", 0.6807, 0.8633, 0.959], ["O", 0.1209, 0.0619, 0.7324], ["O", 0.8255, 0.0914, 0.5769], ["Hf", 0.0839, 0.2783, 0.6234], ["O", 0.9318, 0.9031, 0.5869], ["O", 0.3063, 0.5033, 0.5443], ["O", 0.9623, 0.1894, 0.7428], ["Hf", 0.7011, 0.5, 0.6457], ["Hf", 0.3121, 0.6665, 0.5771], ["O", 0.3885, 0.3796, 0.4758], ["Hf", 0.0984, 0.7706, 0.6866], ["O", 0.5973, 0.1044, 0.9755], ["O", 0.1069, 0.3575, 0.5122], ["Sc", 0.3528, 0.4386, 0.8603], ["Hf", 0.2484, 0.9566, 0.725], ["O", 0.0269, 0.1713, 0.9447], ["O", 0.1743, 0.1477, 0.4856], ["O", 0.2563, 0.2726, 0.7307], ["Sc", 0.4965, 0.4986, 0.937], ["O", 0.606, 0.7714, 0.8765], ["Hf", 0.7431, 0.3213, 0.9157], ["Hf", 0.1304, 0.3439, 0.8452], ["O", 0.8516, 0.3193, 0.9587], ["O", 0.6009, 0.0987, 0.5907], ["Hf", 0.9751, 0.1521, 0.8872]]}, "structure_after_r2scan": {"lattice_angstrom": [[12.697, 0.0, 0.0], [0.0, 12.697, 0.0], [0.0, 0.0, 33.537]], "sites_fractional": [["Ga", 0.055, 0.0524, 0.4725], ["In", 0.2701, 0.2575, 0.4558], ["Ga", 0.0052, 0.4737, 0.4659], ["In", 0.1837, 0.7015, 0.4804], ["Ga", 0.5536, 0.0433, 0.4704], ["In", 0.7609, 0.2541, 0.4746], ["Ga", 0.4851, 0.484, 0.4602], ["In", 0.7483, 0.7662, 0.4865], ["Sb", 0.1238, 0.3759, 0.4145], ["Sb", 0.4085, 0.122, 0.4217], ["Sb", 0.1163, 0.8745, 0.4313], ["Sb", 0.3741, 0.642, 0.4317], ["Sb", 0.628, 0.3721, 0.4233], ["Sb", 0.8995, 0.1338, 0.4272], ["Sb", 0.6202, 0.8729, 0.4297], ["Sb", 0.8853, 0.6354, 0.4337], ["Ga", 0.9996, 0.2498, 0.3751], ["In", 0.2532, 0.9942, 0.3809], ["Ga", 0.9979, 0.754, 0.3807], ["In", 0.2624, 0.5144, 0.3774], ["Ga", 0.5084, 0.2559, 0.3755], ["In", 0.7575, 0.0018, 0.3819], ["Ga", 0.4985, 0.7531, 0.38], ["In", 0.7594, 0.5114, 0.3805], ["Sb", 0.1164, 0.125, 0.3313], ["Sb", 0.3836, 0.375, 0.3313], ["Sb", 0.1164, 0.625, 0.3313], ["Sb", 0.3836, 0.875, 0.3313], ["Sb", 0.6164, 0.125, 0.3313], ["Sb", 0.8836, 0.375, 0.3313], ["Sb", 0.6164, 0.625, 0.3313], ["Sb", 0.8836, 0.875, 0.3313], ["Ga", 0.0, 0.0, 0.284], ["In", 0.25, 0.25, 0.284], ["Ga", 0.0, 0.5, 0.284], ["In", 0.25, 0.75, 0.284], ["Ga", 0.5, 0.0, 0.284], ["In", 0.75, 0.25, 0.284], ["Ga", 0.5, 0.5, 0.284], ["In", 0.75, 0.75, 0.284], ["Sb", 0.1164, 0.375, 0.2366], ["Sb", 0.3836, 0.125, 0.2366], ["Sb", 0.1164, 0.875, 0.2366], ["Sb", 0.3836, 0.625, 0.2366], ["Sb", 0.6164, 0.375, 0.2366], ["Sb", 0.8836, 0.125, 0.2366], ["Sb", 0.6164, 0.875, 0.2366], ["Sb", 0.8836, 0.625, 0.2366], ["Ga", 0.0, 0.25, 0.1893], ["In", 0.25, 0.0, 0.1893], ["Ga", 0.0, 0.75, 0.1893], ["In", 0.25, 0.5, 0.1893], ["Ga", 0.5, 0.25, 0.1893], ["In", 0.75, 0.0, 0.1893], ["Ga", 0.5, 0.75, 0.1893], ["In", 0.75, 0.5, 0.1893], ["Sb", 0.1164, 0.125, 0.142], ["Sb", 0.3836, 0.375, 0.142], ["Sb", 0.1164, 0.625, 0.142], ["Sb", 0.3836, 0.875, 0.142], ["Sb", 0.6164, 0.125, 0.142], ["Sb", 0.8836, 0.375, 0.142], ["Sb", 0.6164, 0.625, 0.142], ["Sb", 0.8836, 0.875, 0.142], ["Ga", 0.9921, 0.0038, 0.0925], ["In", 0.2352, 0.2636, 0.0925], ["Ga", 0.9927, 0.4991, 0.0885], ["In", 0.2449, 0.7543, 0.0966], ["Ga", 0.4976, 0.0003, 0.0992], ["In", 0.7547, 0.2468, 0.0923], ["Ga", 0.5002, 0.4959, 0.0962], ["In", 0.7557, 0.7476, 0.0918], ["Sb", 0.0941, 0.368, 0.0375], ["Sb", 0.3904, 0.1343, 0.0541], ["Sb", 0.0987, 0.861, 0.0475], ["Sb", 0.3712, 0.615, 0.0546], ["Sb", 0.618, 0.3782, 0.0469], ["Sb", 0.8701, 0.1149, 0.0386], ["Sb", 0.5981, 0.8667, 0.0541], ["Sb", 0.8795, 0.6281, 0.0346], ["Ga", 0.9503, 0.2583, 0.9854], ["In", 0.2539, 0.9933, 0.0219], ["Ga", 0.0416, 0.7209, 0.9862], ["In", 0.233, 0.5157, 0.0019], ["Ga", 0.5261, 0.2254, 0.0043], ["In", 0.6953, 0.0028, 0.0006], ["Ga", 0.4888, 0.7294, 0.0071], ["In", 0.6986, 0.533, 0.9934], ["O", 0.9625, 0.4861, 0.5571], ["Hf", 0.2987, 0.234, 0.6754], ["O", 0.4254, 0.8313, 0.8927], ["Hf", 0.2473, 0.8773, 0.8333], ["O", 0.4849, 0.4549, 0.5851], ["O", 0.9361, 0.7902, 0.7191], ["O", 0.9083, 0.7152, 0.5635], ["Hf", 0.4756, 0.0153, 0.8042], ["O", 0.3544, 0.9966, 0.8491], ["O", 0.6791, 0.1074, 0.4908], ["Hf", 0.0541, 0.0894, 0.7883], ["Sc", 0.6426, 0.3429, 0.5663], ["O", 0.5618, 0.6258, 0.9789], ["Hf", 0.2842, 0.1421, 0.8435], ["Hf", 0.4165, 0.4414, 0.638], ["O", 0.6529, 0.9133, 0.5893], ["O", 0.6866, 0.612, 0.6887], ["O", 0.4482, 0.9966, 0.9349], ["Hf", 0.5071, 0.1377, 0.918], ["O", 0.9569, 0.3889, 0.7189], ["O", 0.0998, 0.5628, 0.4954], ["O", 0.4985, 0.8409, 0.8098], ["O", 0.5981, 0.6381, 0.6208], ["Sc", 0.8385, 0.5766, 0.57], ["O", 0.5312, 0.4963, 0.5137], ["O", 0.1053, 0.2437, 0.7922], ["O", 0.0925, 0.8278, 0.8303], ["O", 0.3892, 0.0261, 0.6049], ["Hf", 0.6239, 0.7533, 0.6676], ["O", 0.665, 0.2304, 0.7192], ["O", 0.5206, 0.2751, 0.5419], ["O", 0.7888, 0.3887, 0.8643], ["Hf", 0.7567, 0.6586, 0.7512], ["O", 0.76, 0.896, 0.526], ["O", 0.1786, 0.726, 0.5431], ["O", 0.1495, 0.4762, 0.7358], ["Hf", 0.2396, 0.01, 0.6274], ["O", 0.4326, 0.2535, 0.7111], ["Hf", 0.996, 0.5488, 0.7577], ["Hf", 0.4359, 0.8084, 0.7527], ["Sc", 0.6415, 0.2613, 0.7796], ["O", 0.3518, 0.593, 0.6359], ["Hf", 0.7486, 0.8264, 0.8478], ["Hf", 0.6193, 0.0459, 0.7197], ["O", 0.0854, 0.2419, 0.6849], ["Sc", 0.5566, 0.2584, 0.6713], ["O", 0.9119, 0.3228, 0.6048], ["O", 0.3541, 0.1805, 0.8976], ["Hf", 0.3734, 0.2911, 0.7673], ["O", 0.6522, 0.4552, 0.9398], ["O", 0.1518, 0.185, 0.8758], ["O", 0.6951, 0.4893, 0.5796], ["O", 0.0452, 0.7631, 0.6322], ["Sc", 0.8241, 0.0554, 0.7881], ["Hf", 0.6796, 0.0298, 0.546], ["Hf", 0.7, 0.1119, 0.8666], ["O", 0.1247, 0.853, 0.7427], ["O", 0.386, 0.6505, 0.7615], ["O", 0.017, 0.2003, 0.5571], ["O", 0.5384, 0.0985, 0.8522], ["Hf", 0.0947, 0.3238, 0.7403], ["O", 0.1222, 0.9719, 0.5887], ["O", 0.9144, 0.6668, 0.7852], ["O", 0.1687, 0.9154, 0.6704], ["O", 0.4196, 0.6196, 0.8993], ["O", 0.0153, 0.0112, 0.8948], ["O", 0.7839, 0.4049, 0.6759], ["O", 0.2706, 0.4051, 0.6628], ["Hf", 0.3669, 0.7464, 0.6632], ["Hf", 0.4646, 0.7241, 0.8529], ["O", 0.1099, 0.6611, 0.7684], ["Hf", 0.1755, 0.5377, 0.6606], ["O", 0.5175, 0.9458, 0.7443], ["Hf", 0.9221, 0.4996, 0.6717], ["O", 0.4931, 0.8303, 0.6385], ["O", 0.2923, 0.0747, 0.6839], ["O", 0.1605, 0.578, 0.6029], ["O", 0.4093, 0.8155, 0.9733], ["O", 0.7469, 0.1881, 0.816], ["O", 0.5482, 0.4315, 0.6683], ["O", 0.234, 0.006, 0.9601], ["O", 0.2277, 0.4016, 0.8903], ["Hf", 0.0316, 0.8606, 0.8901], ["Sc", 0.1768, 0.1436, 0.9366], ["O", 0.8361, 0.5654, 0.6286], ["Sc", 0.4483, 0.1368, 0.5602], ["O", 0.9994, 0.3169, 0.8642], ["Hf", 0.9358, 0.3368, 0.54], ["Hf", 0.0074, 0.7996, 0.7798], ["Hf", 0.8127, 0.2087, 0.6173], ["O", 0.3223, 0.2468, 0.5383], ["O", 0.3208, 0.9135, 0.776], ["O", 0.3745, 0.1347, 0.7894], ["O", 0.6435, 0.0101, 0.9085], ["O", 0.2883, 0.2963, 0.8216], ["O", 0.9819, 0.1358, 0.6282], ["O", 0.0137, 0.7972, 0.9424], ["O", 0.0375, 0.6038, 0.6894], ["Hf", 0.2453, 0.5728, 0.7713], ["O", 0.4182, 0.2793, 0.6346], ["O", 0.9382, 0.1384, 0.8258], ["O", 0.3159, 0.7358, 0.8316], ["O", 0.5129, 0.0288, 0.523], ["O", 0.7323, 0.7505, 0.8006], ["O", 0.2913, 0.7939, 0.6138], ["O", 0.8247, 0.1815, 0.8962], ["Hf", 0.8197, 0.2972, 0.7192], ["O", 0.3592, 0.4623, 0.9648], ["O", 0.7695, 0.0035, 0.7334], ["O", 0.2035, 0.17, 0.6231], ["Sc", 0.0464, 0.8014, 0.579], ["O", 0.4658, 0.5677, 0.8287], ["O", 0.6515, 0.9304, 0.6736], ["O", 0.7764, 0.7961, 0.6416], ["Hf", 0.1315, 0.4914, 0.5509], ["O", 0.9974, 0.0043, 0.518], ["O", 0.5174, 0.3589, 0.7833], ["Hf", 0.5442, 0.9796, 0.6274], ["O", 0.7464, 0.9795, 0.8324], ["O", 0.054, 0.4308, 0.649], ["O", 0.7128, 0.7851, 0.7208], ["O", 0.8925, 0.8144, 0.8664], ["O", 0.9405, 0.9673, 0.676], ["O", 0.6733, 0.284, 0.6209], ["O", 0.2324, 0.2579, 0.9655], ["O", 0.4611, 0.2557, 0.9565], ["O", 0.4418, 0.4127, 0.8948], ["O", 0.3407, 0.8535, 0.7057], ["Hf", 0.5686, 0.881, 0.9246], ["O", 0.5861, 0.1099, 0.7746], ["O", 0.7764, 0.2898, 0.5391], ["O", 0.151, 0.3547, 0.5835], ["O", 0.1747, 0.0324, 0.8173], ["Sc", 0.1636, 0.236, 0.538], ["Hf", 0.9821, 0.042, 0.5738], ["Hf", 0.8187, 0.882, 0.6928], ["Hf", 0.7891, 0.8189, 0.5813], ["Hf", 0.4036, 0.3876, 0.5343], ["O", 0.6294, 0.2328, 0.8997], ["Sc", 0.873, 0.3218, 0.8238], ["O", 0.8348, 0.1808, 0.6749], ["O", 0.4384, 0.6788, 0.5564], ["O", 0.2041, 0.8707, 0.8934], ["O", 0.8634, 0.5609, 0.7245], ["Hf", 0.3263, 0.8947, 0.9328], ["O", 0.2208, 0.6805, 0.6867], ["O", 0.1536, 0.6391, 0.9775], ["O", 0.8943, 0.3868, 0.4849], ["O", 0.7047, 0.6845, 0.5444], ["O", 0.9526, 0.9568, 0.7842], ["O", 0.012, 0.4245, 0.7953], ["O", 0.4966, 0.7249, 0.7033], ["O", 0.6341, 0.5728, 0.7659], ["Hf", 0.3333, 0.3326, 0.9305], ["O", 0.7787, 0.3482, 0.7722], ["Hf", 0.9811, 0.108, 0.6906], ["O", 0.3511, 0.4519, 0.7574], ["Hf", 0.5694, 0.6, 0.5614], ["Hf", 0.4932, 0.5218, 0.775], ["O", 0.2174, 0.5032, 0.8224], ["O", 0.5477, 0.1001, 0.6693], ["O", 0.6655, 0.8643, 0.9675], ["O", 0.1037, 0.0676, 0.7314], ["O", 0.8108, 0.0914, 0.5765], ["Hf", 0.068, 0.2787, 0.6248], ["O", 0.9171, 0.9041, 0.5878], ["O", 0.2912, 0.5043, 0.5469], ["O", 0.925, 0.1767, 0.744], ["Hf", 0.6828, 0.5095, 0.6465], ["Hf", 0.2951, 0.6683, 0.5788], ["O", 0.3785, 0.3857, 0.4756], ["Hf", 0.0815, 0.7737, 0.6877], ["O", 0.6011, 0.1238, 0.9767], ["O", 0.0892, 0.3617, 0.5136], ["Sc", 0.3453, 0.5065, 0.8665], ["Hf", 0.2311, 0.9627, 0.7245], ["O", 0.024, 0.1881, 0.9455], ["O", 0.1611, 0.1478, 0.4871], ["O", 0.2439, 0.2739, 0.7311], ["Sc", 0.4936, 0.5205, 0.9367], ["O", 0.6207, 0.7801, 0.8801], ["Hf", 0.7439, 0.3375, 0.9157], ["Hf", 0.1402, 0.359, 0.841], ["O", 0.8461, 0.332, 0.9609], ["O", 0.5866, 0.1026, 0.5881], ["Hf", 0.979, 0.1637, 0.8865]]}, "definitions": "The barrier for holes is the channel's valence edge less the insulator's, and that for electrons is the insulator's conduction edge less the channel's. By our own rule, the glass's valence edge passes over one filled level for every 20 anions, which in oxides usually puts it 0.2 to 0.7 eV under the highest, and with nitrogen can put it further. Its conduction edge passes over up to as many empty levels that are spread over fewer than ten atoms.", "notes_on_the_results": {"caveats": ["The channel has next to no gap in this calculation, and any that the real one has would lower the barrier for electrons."]}, "run_times": ["r²SCAN and HSE06 on the channel's crystal in our DFT code (8 atoms): 296 s on 16 vCPUs (Intel Xeon).", "melt, quench and vibrations of the glass with PET-MAD, 6 runs (87 atoms): 2,039 to 2,196 s each on 4 vCPUs (AMD EPYC).", "r²SCAN relaxation of the glass in our DFT code, 6 runs (87 atoms): 123 to 295 s each on 16 vCPUs (AMD EPYC, Intel Xeon).", "levels of the glass in our DFT code, once with HSE06 and twice with dielectric-dependent PBE0, 6 runs (87 atoms): 292 to 955 s each on 16 vCPUs (AMD EPYC, Intel Xeon).", "melt and quench of the insulator on the channel with PET-MAD, 10 runs (274 atoms): 1,063 to 1,516 s each on 16 vCPUs (AMD EPYC, Intel Xeon).", "r²SCAN relaxation of the stack in our DFT code, 10 runs (274 atoms): 603 to 1,373 s each on 16 vCPUs (AMD EPYC, Intel Xeon)."]}